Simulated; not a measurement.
{"formula": "MgCu5Zn7", "space_group": "Imm2", "property": "orbital make-up of the electronic states", "method": {"name": "r²SCAN, with Löwdin's projections of the states", "program": "our DFT code", "known_error": "In our tests on 61 crystals, our DFT code and VASP agreed within 0.05 eV on a centre and 1 point on a share nine times in ten, but another choice of orbitals often changes a share by 10 to 60% of itself, and typically moves a centre by 0.1 eV, or by 0.3 for an early metal's d and 0.7 for a metal's p."}, "notes": ["Our DFT code projects the states on free atoms' orbitals, made orthogonal by Löwdin's method, and our own script averages over energy, so counts and shares are approximate.", "A shell's centre is the mean energy of the middle 80% of its filled states, over all its element's atoms, and its marks are the means around their 10% and 90% points. Its count includes its share of the bonds, so a formally empty shell has one too.", "In our tests against measurement (in arXiv:1505.05245 and arXiv:2007.11150), r²SCAN put the d states of Zn and Cd 1.6 to 3.2 eV too high.", "Energies are from the Fermi level, and states are counted down to −12 eV, or −17 for Zn 3d. A shell may have gaps between its marks, so its centre is a mean and needn't be a level. Weight in a distant band can pull a mark far out, and the centre too.", "Densities of states are of both spins, and are converged to about 5%, except beside narrow peaks and in dips. Those at the Fermi level are averaged over about 0.1 eV, so beside a steep edge they take in its tail."], "caution": "Some of these results are doubtful; see the notes after them.", "structure": {"cell": {"a": 4.921, "b": 8.515, "c": 8.464}, "sites": [["Mg", "2a", 0, 0, 0], ["Cu", "2b", 0, 0.5, 0.2862], ["Cu", "8e", 0.2488, 0.25, 0.7598], ["Zn", "2a", 0, 0, 0.351], ["Zn", "2a", 0, 0, 0.6652], ["Zn", "2b", 0, 0.5, 0.7288], ["Zn", "4d", 0, 0.2944, 0.5066], ["Zn", "4d", 0, 0.3455, 0.0139]], "relaxed_in": "r²SCAN", "starting_structure": "a calculated one from the Alexandria database"}, "values": {"filled_shells": {"Cu 3d": {"electrons_per_atom": 9.8, "centre_eV": -3.4, "lower_mark_eV": -4.6, "upper_mark_eV": -2.4}, "Zn 3d": {"electrons_per_atom": 10.0, "centre_eV": -7.67, "lower_mark_eV": -8.2, "upper_mark_eV": -7.1}}, "states_at_the_fermi_level_per_eV_per_atom": 0.21, "mean_states_per_eV_per_atom_in_ranges_from_the_fermi_level": {"−1.5 to 0 eV": 0.31, "−0.3 to 0 eV": 0.24, "0 to 0.3 eV": 0.18, "0 to 1.5 eV": 0.24}, "shares_at_the_fermi_level_percent": {"Cu 3d": 10, "Zn 3d": 1, "the rest": 89}, "states_at_the_fermi_level_per_eV_per_atom_of_its_element": {"Cu 3d": 0.054, "Zn 3d": 0.004}}, "ground_state": {"method": "r²SCAN", "program": "our DFT code", "energy_above_hull_meV_per_atom": 26, "magnetic_order": "none"}, "notes_on_the_results": {"notes": ["Within 1.5 eV of the Fermi level the density of states, per eV and atom and averaged over about 0.1 eV, is highest (0.36) at +1.20 eV. Within 1.5 eV of the Fermi level it is lowest (0.17) at +0.25 eV.", "The rest of the states lies in shells that aren't named, such as most elements' outer s, or in no orbital, as between the atoms. At the Fermi level it is so large that the named shells are a poor description. Most metals' empty p shells aren't projected on, so their neighbours' counts and shares take in part of that weight."]}, "run_times": {"this_property": ["Our DFT code, r²SCAN single point with density of states (13 atoms, 8×8×8 k-mesh, 16×16×16 k-mesh for the density of states): 2.5 min on 16 vCPUs (AMD EPYC)."]}}